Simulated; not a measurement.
{"formula": "Ag4CuF7", "space_group": "P-1", "property": "relaxed structure and formation energy", "method": {"name": "r²SCAN+U (U = 3 eV on Cu)", "program": "dft", "known_error": "On oxides, oxysalts and halides of mono- and divalent Cu in our tests, each left out of the fit of its elements' energies, it missed measured formation enthalpies by 0.02 eV per atom on average. Its competing phases and elements may have used any of our builds. Put on one zero, their energies agreed within 0.13 meV per atom in nine of ten, but about one magnetic run in fifty ended in another state."}, "notes": ["The hull is built from a list of measured and predicted phases of these elements, in the same method. Most of those were relaxed by a learned potential and then loosely by DFT, which in a few left the potential's cell as it was.", "The energies of the metals with a U, and of O₂, F₂ and Cl₂, each have a shift that is fitted to measured formation enthalpies.", "A label such as Ag1 counts that element's sites, in the structure's order.", "The formation energy is relative to fcc Ag, Cu's fitted energy and F₂'s fitted energy.", "r²SCAN+U can choose the wrong magnetic order, or give one to a crystal that really has none.", "Where Cu is beyond divalent, the gap and the moments can be false: r²SCAN with a U gave both to LaCuO₃, whose films are paramagnetic metals (Wang et al., arXiv:2504.07369, 2025).", "With a U, an order of the d orbitals can distort a crystal far more than it really does."], "caution": "Some of these results are doubtful; see the notes after them.", "values": {"formation_energy_eV_per_atom": -1.381, "energy_above_hull_meV_per_atom": 22, "band_gap_eV": 0.59, "gap_is_direct": false, "least_direct_gap_eV": 0.64, "density_g_per_cm3": 6.3, "volume_Å3_per_atom": 13.79, "magnetic_order": "ferrimagnetic", "kind_of_order_is_decided_in_this_method": false, "net_moment_μB_per_formula_unit": 0.0, "dimensions_of_bonding": 3, "is_polar": false, "nearest_neighbours_Å": {"Cu–F": 1.87, "Ag–F": 2.12}, "neighbours": {"Ag1": "6 F at 2.37 to 2.61 Å and 1 Ag at 2.82 Å [1 more F at 3.09 Å]", "Ag2": "5 F (4 at 2.12 to 2.15 and 1 at 2.70 Å) [1 more F at 2.98 Å]", "Ag3": "5 F at 2.27 to 2.70 Å and 1 Ag at 3.00 Å [2 more F at 3.08 to 3.14 Å]", "Ag4": "8 F at 2.30 to 2.96 Å and 2 Ag at 2.90 and 3.00 Å", "Cu1": "6 F (2 at 1.88, 2 at 1.98 and 2 at 2.22 Å) [CuF₆ octahedron, uneven bonds, angles 85 to 95°]", "Cu2": "6 F (2 at 1.87, 2 at 1.93 and 2 at 2.38 Å) [CuF₆ octahedron, uneven bonds, angles 80 to 100°]", "F1": "4 Ag at 2.13 to 2.55 Å", "F2": "3 Ag (1 at 2.13, 1 at 2.45 and 1 at 2.47 Å) and 1 Cu at 2.22 Å", "F3": "1 Cu at 1.88 Å and 2 Ag at 2.37 and 2.38 Å", "F4": "2 Cu at 1.93 and 1.98 Å (140° apart) and 3 Ag (1 at 2.48, 1 at 2.61 and 1 at 2.70 Å)", "F5": "1 Cu at 1.87 Å and 3 Ag (1 at 2.40, 1 at 2.41 and 1 at 2.68 Å)", "F6": "4 Ag (1 at 2.15 and 3 at 2.42 to 2.63 Å) and 1 Cu at 2.38 Å", "F7": "4 Ag (3 at 2.12 to 2.36 and 1 at 2.70 Å)"}, "shortest_distances_of_other_pairs_Å": {"Ag–Cu": 3.21, "Cu–Cu": 3.67}, "lowest_mixture_of_other_formulas": [{"formula": "Ag2CuF4", "space_group": "P2_1/c", "share_of_atoms": 0.583, "formation_energy_eV_per_atom": -1.491, "structure_is_from": "our own calculations"}, {"formula": "Ag3F4", "space_group": "I-42d", "share_of_atoms": 0.292, "formation_energy_eV_per_atom": -1.253, "structure_is_by_analogy": true}, {"formula": "AgF2", "space_group": "Pbca", "share_of_atoms": 0.125, "formation_energy_eV_per_atom": -1.342, "structure_is_from": "the Materials Project"}], "energy_above_that_mixture_meV_per_atom": 22}, "structure": {"cell": {"a": 6.687, "b": 6.792, "c": 8.63, "alpha": 67.7, "beta": 79.32, "gamma": 66}, "sites": [["Ag", "2i", 0.0021, 0.5427, 0.8265], ["Ag", "2i", 0.2298, 0.9338, 0.6081], ["Ag", "2i", 0.2779, 0.5243, 0.4192], ["Ag", "2i", 0.443, 0.8781, 0.1699], ["Cu", "1a", 0, 0, 0], ["Cu", "1e", 0.5, 0.5, 0], ["F", "2i", 0.0465, 0.2831, 0.4728], ["F", "2i", 0.0488, 0.0566, 0.2255], ["F", "2i", 0.1866, 0.1477, 0.8631], ["F", "2i", 0.2431, 0.7018, 0.0831], ["F", "2i", 0.3694, 0.2811, 0.083], ["F", "2i", 0.3755, 0.5713, 0.7357], ["F", "2i", 0.4911, 0.8522, 0.4346]], "relaxed_in": "r²SCAN+U (U = 3 eV on Cu)", "before_relaxation": {"source": "a calculated one from the Alexandria database", "space_group": "C2/m", "cell": {"a": 17.513, "b": 3.713, "c": 5.712, "beta": 103.07}, "sites": [["Ag", "4i", 0.2937, 0, 0.7715], ["Ag", "4i", 0.4122, 0, 0.463], ["Cu", "2a", 0, 0, 0], ["F", "2b", 0, 0.5, 0], ["F", "4i", 0.0527, 0, 0.746], ["F", "4i", 0.128, 0, 0.3106], ["F", "4i", 0.2798, 0, 0.2155]]}}, "notes_on_the_results": {"notes": ["A learned potential took the first steps in at least one of the crystal's relaxations, and DFT finished the one that gave this structure. No distortion of lower symmetry was looked for, except any that an order of spins or orbitals brings, so the crystal may be unstable against one.", "The crystal's relaxation began in space group C2/m with 12 atoms in the primitive cell, and didn't keep that symmetry.", "Another structure of this formula, one from Alexandria in space group C2/m, lies 19 meV per atom above the crystal.", "The magnetic order is undecided, since the orders that were compared may have ended in different structures or states. Its opposed Ag and Cu moments are equal, as in an antiferromagnet, and it counts as ferrimagnetic only because no symmetry relates their sites.", "Occupations of the d shells' natural orbitals, out of 1 for each spin, with U = 3 eV on Cu: Cu1, majority 1.00 × 2, 0.99 × 3 and minority 1.00 × 3, 0.99, 0.22; Cu2, majority 1.00 × 2, 0.99 × 3 and minority 1.00 × 3, 0.99, 0.24.", "The electrons with a U may settle in several states, and this is the lowest that a search found in this cell. The orbitals with a U have less symmetry than the starting structure, and the atoms were free to follow.", "The band gap is indirect, from the zone-boundary point k = (0, 0, 0.5) to the zone-boundary point k = (0, 0.5, 0). Both edges of the gap belong to the spin of the positive moments. The least direct gap within one spin lies at the zone-boundary point k = (0, 0.5, 0). Here k is in the reciprocal axes of the conventional cell.", "The crystal has moments on Ag, which has no U, and in our tests on such compounds the gap in r²SCAN+U was typically a third of HSE06's.", "Its opposed moments are nearly equal and cancel, but no symmetry relates their sites, so its two spins' bands differ."]}, "run_times": {"relaxation_and_ground_state": ["The learned potential PET-MAD, first guess at the structure, which DFT may not use (12 atoms): 13 s on 4 vCPUs (AMD EPYC).", "r²SCAN+U single point, 12 runs: from 13 s (12 atoms, 60 k-points, spin-polarised) to 2.7 min (12 atoms, 72 k-points, spin-polarised) on 4 vCPUs, summing to 8.5 min.", "r²SCAN+U single point, 114 runs: from 8 s (12 atoms, 160 k-points, spin-polarised, light settings) to 4.8 min (24 atoms, 378 k-points, spin-polarised) on 16 vCPUs, summing to 84 min.", "r²SCAN+U search for the lowest filling of the orbitals, 7 runs (spin-polarised, light settings): from 15 s (12 atoms, 20 k-points) to 6.1 min (24 atoms, 12 k-points) on 4 vCPUs, summing to 12 min.", "r²SCAN+U search for the lowest filling of the orbitals (24 atoms, 12 k-points, spin-polarised, light settings): 36 s on 16 vCPUs (Intel Xeon).", "r²SCAN+U relaxation, 22 runs (spin-polarised): from 12 s (12 atoms, 96 k-points, 2 steps) to 13 min (24 atoms, 378 k-points, 2 steps) on 16 vCPUs, summing to 57 min.", "r²SCAN+U single point with band energies, 2 runs (24 atoms, 378 k-points, spin-polarised): 5.2 min (bands at 198 k-points) and 6.6 min (bands at 21 k-points) on 16 vCPUs (Intel Xeon).", "Together these used 42 vCPU-hours."]}}